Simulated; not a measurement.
{"series": "the step the O vacancy + H₂ → 2 H on its cations, at the O vacancy of amorphous SiO₂ in a stack of amorphous HfO₂ on amorphous SiO₂, by its depth at interface 1, amorphous HfO₂ under amorphous SiO₂", "what_changes": "its depth, and with it the local bonds and strain, which differ from site to site", "about": "These values are gathered from the members' own records, and the series may have further members that aren't given here. A pair of members is compared in the methods that have both. The methods disagree on it if two put it in opposite orders, each by more than any stated margin, and it's otherwise too close to tell if one is within that margin. Signs are counted likewise. A percentage is null where the mean size is within the margin. Agreement between methods doesn't show that they're right.", "quantities": [{"quantity": "the barrier from the start, in eV", "methods_and_checks": ["Plane-wave PAW DFT, with waves that fade out about a cutoff of 510 eV and end at 561, the one k-point (¼, ¼, ¼) and 0.01 eV of Gaussian smearing. A learned potential proposed each route, and r²SCAN and HSE06 each relaxed its ends and its elastic band, unless a member's note says otherwise. The other hybrids are single points on HSE06's path, and the other functionals on r²SCAN's. Each member has its own lowest route, so the partner atoms can differ, as well as what the series changes. A route has a start and an end. Each is this route's own local minimum, with the reactants or the products side by side, and their lowest form can lie well under it. A site alone was relaxed once from the clean stack's structure, with no search for lower forms. Against 10 measured activation energies of H₂'s reaction with dangling bonds and of the H's loss, with zero-point terms, HSE06 was 0.35 eV off on average (16% of their size). That missed our marks, but beat predicting no change between like cases. The others' mean misses were: HISS 0.36 eV (17%), r²SCAN 0.39 eV (18%). At the Si and Ge of a channel, its barriers counted from H₂ in the gas were on average 0.33 eV too low (21%), and its energies to free an H atom 0.48 eV too high (18%). Some of the measured barriers count from H₂ dissolved in the oxide, which could move that first error by 0.1 eV (6%) either way. Those are all in Si, SiGe, SiC or SiO₂, and no other material's, passivant's or step's energy was checked."], "members": [{"member": "at a depth of -0.3 Å (O71, which was bonded to one Hf and one Si)", "note": "In HSE06 and r²SCAN the start's H₂ is stretched, so it is bound to the site and not free. In r²SCAN another route's start, with the reactants placed otherwise, lies 0.34 eV under this one's, so the barrier from there is that much higher.", "HSE06": 0.23, "HISS": 0.28, "r²SCAN": 0.18, "r²SCAN+rVV10": 0.19, "RPBE": 0.23}, {"member": "at a depth of 0.8 Å (O83, which was bonded to two Si and one Hf)", "note": "In HSE06 and r²SCAN the step between the relaxed ends differs from its name, as Si131–Si134 also breaks. In HSE06 and r²SCAN an atom over 5 Å away moves by over 0.4 Å between the ends, so the energies may include a change in the stack itself. The two paths differ in whether Hf2–O105 changes, so some of the functionals' spread may come from that.", "HSE06": 2.76, "HISS": 2.86, "r²SCAN": 2.7, "r²SCAN+rVV10": 2.71, "RPBE": 2.73}, {"member": "at a depth of 1.5 Å (O44, which was bonded to one Hf and one Si)", "note": "In HSE06 and r²SCAN the start's H₂ is stretched, so it is bound to the site and not free. The two paths differ in whether Hf40–O207 changes, so some of the functionals' spread may come from that.", "HSE06": 0.15, "HISS": 0.17, "r²SCAN": 0.12, "r²SCAN+rVV10": 0.13, "RPBE": 0.2}], "agreement": {"margin": 0.05, "all methods": {"on_each_member's_sign": {"agree": 3, "disagree": 0}, "on_each_pair's_order": {"agree": 2, "disagree": 0, "too_close_to_tell": 1}}, "HISS against HSE06": {"on_each_member's_sign": {"agree": 3, "disagree": 0}, "on_each_pair's_order": {"agree": 3, "disagree": 0}, "mean_difference": 0.0567, "mean_absolute_difference_as_percent_of_the_mean_size": 5.4, "mean_absolute_difference_in_changes_between_members_as_percent_of_their_mean_size": 3.1}, "r²SCAN against HSE06": {"on_each_member's_sign": {"agree": 3, "disagree": 0}, "on_each_pair's_order": {"agree": 3, "disagree": 0}, "mean_difference": -0.0467, "mean_absolute_difference_as_percent_of_the_mean_size": 4.5, "mean_absolute_difference_in_changes_between_members_as_percent_of_their_mean_size": 1.1}, "r²SCAN+rVV10 against HSE06": {"on_each_member's_sign": {"agree": 3, "disagree": 0}, "on_each_pair's_order": {"agree": 3, "disagree": 0}, "mean_difference": -0.0367, "mean_absolute_difference_as_percent_of_the_mean_size": 3.5, "mean_absolute_difference_in_changes_between_members_as_percent_of_their_mean_size": 1.1}, "RPBE against HSE06": {"on_each_member's_sign": {"agree": 3, "disagree": 0}, "on_each_pair's_order": {"agree": 2, "disagree": 0, "too_close_to_tell": 1}, "mean_difference": 0.00667, "mean_absolute_difference_as_percent_of_the_mean_size": 2.5, "mean_absolute_difference_in_changes_between_members_as_percent_of_their_mean_size": 3.1}}}, {"quantity": "the reverse barrier, in eV", "methods_and_checks": ["Plane-wave PAW DFT, with waves that fade out about a cutoff of 510 eV and end at 561, the one k-point (¼, ¼, ¼) and 0.01 eV of Gaussian smearing. A learned potential proposed each route, and r²SCAN and HSE06 each relaxed its ends and its elastic band, unless a member's note says otherwise. The other hybrids are single points on HSE06's path, and the other functionals on r²SCAN's. Each member has its own lowest route, so the partner atoms can differ, as well as what the series changes. A route has a start and an end. Each is this route's own local minimum, with the reactants or the products side by side, and their lowest form can lie well under it. A site alone was relaxed once from the clean stack's structure, with no search for lower forms. Against 10 measured activation energies of H₂'s reaction with dangling bonds and of the H's loss, with zero-point terms, HSE06 was 0.35 eV off on average (16% of their size). That missed our marks, but beat predicting no change between like cases. The others' mean misses were: HISS 0.36 eV (17%), r²SCAN 0.39 eV (18%). At the Si and Ge of a channel, its barriers counted from H₂ in the gas were on average 0.33 eV too low (21%), and its energies to free an H atom 0.48 eV too high (18%). Some of the measured barriers count from H₂ dissolved in the oxide, which could move that first error by 0.1 eV (6%) either way. Those are all in Si, SiGe, SiC or SiO₂, and no other material's, passivant's or step's energy was checked."], "members": [{"member": "at a depth of -0.3 Å (O71, which was bonded to one Hf and one Si)", "note": "In HSE06 and r²SCAN the start's H₂ is stretched, so it is bound to the site and not free. In r²SCAN another route's start, with the reactants placed otherwise, lies 0.34 eV under this one's, so the barrier from there is that much higher.", "HSE06": 1.4, "HISS": 1.59, "r²SCAN": 1.37, "r²SCAN+rVV10": 1.37, "RPBE": 1.23}, {"member": "at a depth of 0.8 Å (O83, which was bonded to two Si and one Hf)", "note": "In HSE06 and r²SCAN the step between the relaxed ends differs from its name, as Si131–Si134 also breaks. In HSE06 and r²SCAN an atom over 5 Å away moves by over 0.4 Å between the ends, so the energies may include a change in the stack itself. The two paths differ in whether Hf2–O105 changes, so some of the functionals' spread may come from that.", "HSE06": 1.89, "HISS": 1.99, "r²SCAN": 1.87, "r²SCAN+rVV10": 1.91, "RPBE": 2.02}, {"member": "at a depth of 1.5 Å (O44, which was bonded to one Hf and one Si)", "note": "In HSE06 and r²SCAN the start's H₂ is stretched, so it is bound to the site and not free. The two paths differ in whether Hf40–O207 changes, so some of the functionals' spread may come from that.", "HSE06": 0.81, "HISS": 0.93, "r²SCAN": 0.83, "r²SCAN+rVV10": 0.81, "RPBE": 0.77}], "agreement": {"margin": 0.05, "all methods": {"on_each_member's_sign": {"agree": 3, "disagree": 0}, "on_each_pair's_order": {"agree": 3, "disagree": 0}}, "HISS against HSE06": {"on_each_member's_sign": {"agree": 3, "disagree": 0}, "on_each_pair's_order": {"agree": 3, "disagree": 0}, "mean_difference": 0.137, "mean_absolute_difference_as_percent_of_the_mean_size": 10.0, "mean_absolute_difference_in_changes_between_members_as_percent_of_their_mean_size": 8.3}, "r²SCAN against HSE06": {"on_each_member's_sign": {"agree": 3, "disagree": 0}, "on_each_pair's_order": {"agree": 3, "disagree": 0}, "mean_difference": -0.01, "mean_absolute_difference_as_percent_of_the_mean_size": 1.7, "mean_absolute_difference_in_changes_between_members_as_percent_of_their_mean_size": 4.6}, "r²SCAN+rVV10 against HSE06": {"on_each_member's_sign": {"agree": 3, "disagree": 0}, "on_each_pair's_order": {"agree": 3, "disagree": 0}, "mean_difference": -0.00333, "mean_absolute_difference_as_percent_of_the_mean_size": 1.2, "mean_absolute_difference_in_changes_between_members_as_percent_of_their_mean_size": 4.6}, "RPBE against HSE06": {"on_each_member's_sign": {"agree": 3, "disagree": 0}, "on_each_pair's_order": {"agree": 3, "disagree": 0}, "mean_difference": -0.0267, "mean_absolute_difference_as_percent_of_the_mean_size": 8.3, "mean_absolute_difference_in_changes_between_members_as_percent_of_their_mean_size": 27.8}}}, {"quantity": "the reaction energy, in eV", "methods_and_checks": ["Plane-wave PAW DFT, with waves that fade out about a cutoff of 510 eV and end at 561, the one k-point (¼, ¼, ¼) and 0.01 eV of Gaussian smearing. A learned potential proposed each route, and r²SCAN and HSE06 each relaxed its ends and its elastic band, unless a member's note says otherwise. The other hybrids are single points on HSE06's path, and the other functionals on r²SCAN's. Each member has its own lowest route, so the partner atoms can differ, as well as what the series changes. A route has a start and an end. Each is this route's own local minimum, with the reactants or the products side by side, and their lowest form can lie well under it. A site alone was relaxed once from the clean stack's structure, with no search for lower forms. Against 10 measured activation energies of H₂'s reaction with dangling bonds and of the H's loss, with zero-point terms, HSE06 was 0.35 eV off on average (16% of their size). That missed our marks, but beat predicting no change between like cases. The others' mean misses were: HISS 0.36 eV (17%), r²SCAN 0.39 eV (18%). At the Si and Ge of a channel, its barriers counted from H₂ in the gas were on average 0.33 eV too low (21%), and its energies to free an H atom 0.48 eV too high (18%). Some of the measured barriers count from H₂ dissolved in the oxide, which could move that first error by 0.1 eV (6%) either way. Those are all in Si, SiGe, SiC or SiO₂, and no other material's, passivant's or step's energy was checked."], "members": [{"member": "at a depth of -0.3 Å (O71, which was bonded to one Hf and one Si)", "note": "In HSE06 and r²SCAN the start's H₂ is stretched, so it is bound to the site and not free. In r²SCAN another route's start, with the reactants placed otherwise, lies 0.34 eV under this one's, so the barrier from there is that much higher.", "HSE06": -1.17, "HISS": -1.31, "r²SCAN": -1.18, "r²SCAN+rVV10": -1.18, "RPBE": -1.0}, {"member": "at a depth of 0.8 Å (O83, which was bonded to two Si and one Hf)", "note": "In HSE06 and r²SCAN the step between the relaxed ends differs from its name, as Si131–Si134 also breaks. In HSE06 and r²SCAN an atom over 5 Å away moves by over 0.4 Å between the ends, so the energies may include a change in the stack itself. The two paths differ in whether Hf2–O105 changes, so some of the functionals' spread may come from that.", "HSE06": 0.87, "HISS": 0.87, "r²SCAN": 0.83, "r²SCAN+rVV10": 0.81, "RPBE": 0.71}, {"member": "at a depth of 1.5 Å (O44, which was bonded to one Hf and one Si)", "note": "In HSE06 and r²SCAN the start's H₂ is stretched, so it is bound to the site and not free. The two paths differ in whether Hf40–O207 changes, so some of the functionals' spread may come from that.", "HSE06": -0.66, "HISS": -0.76, "r²SCAN": -0.7, "r²SCAN+rVV10": -0.68, "RPBE": -0.58}], "agreement": {"margin": 0.05, "all methods": {"on_each_member's_sign": {"agree": 3, "disagree": 0}, "on_each_pair's_order": {"agree": 3, "disagree": 0}}, "HISS against HSE06": {"on_each_member's_sign": {"agree": 3, "disagree": 0}, "on_each_pair's_order": {"agree": 3, "disagree": 0}, "mean_difference": -0.08, "mean_absolute_difference_as_percent_of_the_mean_size": 8.9, "mean_absolute_difference_in_changes_between_members_as_percent_of_their_mean_size": 6.9}, "r²SCAN against HSE06": {"on_each_member's_sign": {"agree": 3, "disagree": 0}, "on_each_pair's_order": {"agree": 3, "disagree": 0}, "mean_difference": -0.03, "mean_absolute_difference_as_percent_of_the_mean_size": 3.3, "mean_absolute_difference_in_changes_between_members_as_percent_of_their_mean_size": 1.5}, "r²SCAN+rVV10 against HSE06": {"on_each_member's_sign": {"agree": 3, "disagree": 0}, "on_each_pair's_order": {"agree": 3, "disagree": 0}, "mean_difference": -0.03, "mean_absolute_difference_as_percent_of_the_mean_size": 3.3, "mean_absolute_difference_in_changes_between_members_as_percent_of_their_mean_size": 2.5}, "RPBE against HSE06": {"on_each_member's_sign": {"agree": 3, "disagree": 0}, "on_each_pair's_order": {"agree": 3, "disagree": 0}, "mean_difference": 0.03, "mean_absolute_difference_as_percent_of_the_mean_size": 15.2, "mean_absolute_difference_in_changes_between_members_as_percent_of_their_mean_size": 16.2}}}, {"quantity": "the top's height over the separated reactants, with the site neutral, any molecule in the gas and any carrier at the band edge of amorphous HfO₂, in eV", "methods_and_checks": ["Plane-wave PAW DFT, with waves that fade out about a cutoff of 510 eV and end at 561, the one k-point (¼, ¼, ¼) and 0.01 eV of Gaussian smearing. A learned potential proposed each route, and r²SCAN and HSE06 each relaxed its ends and its elastic band, unless a member's note says otherwise. The other hybrids are single points on HSE06's path, and the other functionals on r²SCAN's. Each member has its own lowest route, so the partner atoms can differ, as well as what the series changes. A route has a start and an end. Each is this route's own local minimum, with the reactants or the products side by side, and their lowest form can lie well under it. A site alone was relaxed once from the clean stack's structure, with no search for lower forms. Against 10 measured activation energies of H₂'s reaction with dangling bonds and of the H's loss, with zero-point terms, HSE06 was 0.35 eV off on average (16% of their size). That missed our marks, but beat predicting no change between like cases. The others' mean misses were: HISS 0.36 eV (17%), r²SCAN 0.39 eV (18%). At the Si and Ge of a channel, its barriers counted from H₂ in the gas were on average 0.33 eV too low (21%), and its energies to free an H atom 0.48 eV too high (18%). Some of the measured barriers count from H₂ dissolved in the oxide, which could move that first error by 0.1 eV (6%) either way. Those are all in Si, SiGe, SiC or SiO₂, and no other material's, passivant's or step's energy was checked."], "members": [{"member": "at a depth of -0.3 Å (O71, which was bonded to one Hf and one Si)", "note": "In HSE06 and r²SCAN the start's H₂ is stretched, so it is bound to the site and not free. In r²SCAN another route's start, with the reactants placed otherwise, lies 0.34 eV under this one's, so the barrier from there is that much higher.", "HSE06": 0.87, "HISS": 0.89, "r²SCAN": 0.72, "r²SCAN+rVV10": 0.61, "RPBE": 1.2}, {"member": "at a depth of 0.8 Å (O83, which was bonded to two Si and one Hf)", "note": "In HSE06 and r²SCAN the step between the relaxed ends differs from its name, as Si131–Si134 also breaks. In HSE06 and r²SCAN an atom over 5 Å away moves by over 0.4 Å between the ends, so the energies may include a change in the stack itself. The two paths differ in whether Hf2–O105 changes, so some of the functionals' spread may come from that.", "HSE06": 2.87, "HISS": 2.94, "r²SCAN": 2.72, "r²SCAN+rVV10": 2.62, "RPBE": 3.04}, {"member": "at a depth of 1.5 Å (O44, which was bonded to one Hf and one Si)", "note": "In HSE06 and r²SCAN the start's H₂ is stretched, so it is bound to the site and not free. The two paths differ in whether Hf40–O207 changes, so some of the functionals' spread may come from that.", "HSE06": 0.25, "HISS": 0.23, "r²SCAN": 0.16, "r²SCAN+rVV10": 0.06, "RPBE": 0.72}], "agreement": {"margin": 0.05, "all methods": {"on_each_member's_sign": {"agree": 3, "disagree": 0}, "on_each_pair's_order": {"agree": 3, "disagree": 0}}, "HISS against HSE06": {"on_each_member's_sign": {"agree": 3, "disagree": 0}, "on_each_pair's_order": {"agree": 3, "disagree": 0}, "mean_difference": 0.0233, "mean_absolute_difference_as_percent_of_the_mean_size": 2.8, "mean_absolute_difference_in_changes_between_members_as_percent_of_their_mean_size": 3.4}, "r²SCAN against HSE06": {"on_each_member's_sign": {"agree": 3, "disagree": 0}, "on_each_pair's_order": {"agree": 3, "disagree": 0}, "mean_difference": -0.13, "mean_absolute_difference_as_percent_of_the_mean_size": 9.8, "mean_absolute_difference_in_changes_between_members_as_percent_of_their_mean_size": 2.3}, "r²SCAN+rVV10 against HSE06": {"on_each_member's_sign": {"agree": 3, "disagree": 0}, "on_each_pair's_order": {"agree": 3, "disagree": 0}, "mean_difference": -0.233, "mean_absolute_difference_as_percent_of_the_mean_size": 17.5, "mean_absolute_difference_in_changes_between_members_as_percent_of_their_mean_size": 2.7}, "RPBE against HSE06": {"on_each_member's_sign": {"agree": 3, "disagree": 0}, "on_each_pair's_order": {"agree": 3, "disagree": 0}, "mean_difference": 0.323, "mean_absolute_difference_as_percent_of_the_mean_size": 24.3, "mean_absolute_difference_in_changes_between_members_as_percent_of_their_mean_size": 11.5}}}]}